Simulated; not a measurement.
{"formula": "LiBeSb", "space_group": "P6_3mc", "property": "surface energy and band edges", "of": {"face": "(0 0 0 1)", "terminations": ["Be, with Sb at 0.79 Å beneath it as cut", "Li, with Sb at 1.59 Å beneath it as cut"]}, "method": {"name": "r²SCAN on a slab", "program": "dft"}, "notes": ["The cut breaks 20.0 Li–Sb (3.00 Å) and 6.7 Be–Sb (2.60 Å) bonds per nm², besides 20.0 Li–Be (2.60 Å) and 6.7 Li–Li (3.38 Å) contacts, for the two new faces together.", "The slab's two sides differ, so its energy and stress are their means, and any pair of numbers is in the order of the terminations.", "The slab is bare and stoichiometric. A learned potential (PET-OMat) chose its cut.", "The values leave out spin–orbit coupling.", "The remaining notes are on the crystal's structure and ground state.", "A real form can lie above another if it is made at high pressure or temperature. DFT can also misrank two forms, as r²SCAN puts rutile above anatase, and hcp Co above bcc.", "With spin–orbit coupling a gap in r²SCAN is usually too narrow, so it needn't be nearer the real one than the gap without."], "caution": "Some of these results are doubtful; see the notes after them.", "structure": {"cell": {"a": 4.162, "c": 6.768}, "sites": [["Li", "2a", 0, 0, 0], ["Be", "2b", "1/3", "2/3", 0.1484], ["Sb", "2b", "1/3", "2/3", 0.7649]], "relaxed_in": "r²SCAN", "starting_structure": "a measured one from the Crystallography Open Database", "slab": {"atoms": 18, "thickness_A": 20.3, "surface_cell": {"a": 4.16, "b": 4.16, "gamma": 120.0}}}, "values": {"mean_surface_energy_J_per_m2": null, "ionisation_energy_eV": null, "electron_affinity_eV": null}, "ground_state": {"method": "r²SCAN", "program": "dft", "energy_above_hull_meV_per_atom": 15, "magnetic_order": "none"}, "notes_on_the_results": {"notes": ["As cut, the slab has an electric field inside, from a polar cut or from charge that passes between its sides, and it wasn't relaxed. Another termination of this face needn't have one. Such a field tilts a slab's levels, and makes its energy depend on its thickness. So its figures are unreliable, and none is given as a value.", "The remaining notes are on the crystal's structure and ground state.", "The crystal lies 15 meV per atom above another structure of this formula, one from the Materials Project in space group F-43m.", "Without spin–orbit coupling, a narrow gap in r²SCAN of a compound of Sb, Te, Hg or Tl can be too wide as well as too narrow."], "on_the_method": {"known_error": "None applies, since it gives no value."}}, "run_times": {"this_property": ["The learned potential PET-OMat, first guess at the structure, which DFT may not use (6 atoms): 7 s on 4 vCPUs (Intel Xeon).", "The learned potential PET-OMat, screening and relaxations of candidate slabs, 4 runs (at most 128 atoms): from 29 s (1 face) to 3.0 min (12 faces) on 16 vCPUs (Intel Xeon), summing to 4.9 min.", "r²SCAN single point, 11 runs: from 4 s (6 atoms, 100 k-points) to 82 s (6 atoms, 1,911 k-points) on 4 vCPUs (Intel Xeon), summing to 5.0 min.", "r²SCAN single point, 7 runs: from 11 s (36 atoms, 35 k-points, cell with vacuum) to 3.6 min (84 atoms, 49 k-points, cell with vacuum) on 16 vCPUs, summing to 8.4 min.", "r²SCAN relaxation in a fixed cell, 4 runs (cell with vacuum): from 7 s (24 atoms, 12 k-points, 6 steps) to 15 s (48 atoms, 16 k-points, 4 steps) on 16 vCPUs, summing to 51 s.", "r²SCAN single point with band energies, 2 runs (cell with vacuum): 62 s (36 atoms, 35 k-points, bands at 26 k-points) and 77 s (48 atoms, 20 k-points, bands at 16 k-points) on 16 vCPUs (Intel Xeon).", "r²SCAN single point with band energies, 2 runs (6 atoms, bands at 1 k-point): 5 s (75 k-points) and 6 s (196 k-points) on 4 vCPUs (Intel Xeon).", "HSE06 single point with band energies (6 atoms, 196 k-points, bands at 3 k-points): 16 s on 16 vCPUs (AMD EPYC).", "HSE06 single point, 2 runs (cell with vacuum): 53 s (24 atoms, 12 k-points) and 63 s (30 atoms, 9 k-points) on 16 vCPUs (Intel Xeon).", "Together these used 5.3 vCPU-hours.", "These runs were for 5 cuts of its faces together."]}}